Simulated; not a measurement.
{"formula": "NaCa2ReN4", "space_group": "Pmn2_1", "property": "Bader charges", "method": {"name": "r²SCAN, with Bader's analysis of the density", "program": "our DFT code", "known_error": "In our tests on over 100 crystals, our DFT code's and VASP's mean charges of an element differed by 0.01 e in the median, and by about 0.3 e at most, in perchlorates, where our DFT code's match a calculation with all the electrons."}, "notes": ["Sites are numbered by element in the order of the structure's list, and are given only where an element's atoms differ by 0.05 e or more.", "A Bader charge is not an oxidation state: in a salt it's usually smaller, and in an alloy it also counts how the atoms share the space.", "Our own script averages the atoms' charges, and gives any maximum of the density on a bond between two like atoms of a non-metal or metalloid to those atoms.", "The values leave out spin–orbit coupling.", "The remaining notes are on the crystal's structure and ground state.", "The gap in r²SCAN is typically 20 to 30% too narrow, by our tests."], "structure": {"cell": {"a": 7.893, "b": 6.257, "c": 5.289}, "sites": [["Na", "2a", 0, 0.1695, 0], ["Ca", "4b", 0.2433, 0.3109, 0.4998], ["Re", "2a", 0, 0.8206, 0.4574], ["N", "2a", 0, 0.1015, 0.5473], ["N", "2a", 0, 0.8157, 0.1192], ["N", "4b", 0.1964, 0.6842, 0.5486]], "relaxed_in": "r²SCAN", "starting_structure": "a calculated one from the Alexandria database"}, "values": {"mean_charges_e": {"Na": 0.85, "Ca": 1.51, "Re": 2.27, "N": -1.54}, "charges_of_unlike_sites_e": {"N1": -1.55, "N2": -1.46, "N3": -1.57}, "mean_basin_volumes_Å3": {"Na": 9.3, "Ca": 13.5, "Re": 13.3, "N": 20.2}}, "ground_state": {"method": "r²SCAN", "program": "our DFT code", "energy_above_hull_meV_per_atom": 0, "magnetic_order": "none"}, "run_times": {"this_property": ["Our DFT code, r²SCAN single point with Bader charges (16 atoms, 144 k-points): 22 s on 4 vCPUs (AMD EPYC)."]}}